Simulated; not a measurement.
{"formula": "DyNi2Ga3", "space_group": "P6/mmm", "property": "dilute substitutional solute", "of": {"solute": "Mo"}, "method": {"name": "r²SCAN supercell, relaxed in a fixed cell and corrected for its strain", "program": "our DFT code", "known_error": "In pure non-magnetic metals, plain r²SCAN missed 22 measured heats of solution by 0.13 eV on average and up to 0.5, 32 changes of volume by 0.6 Å³ and up to 3.8, with transition metals' the worst, and 18 bindings with a vacancy by 0.07 eV and up to 0.2, and all three heats at saturation were 0.3 to 0.7 eV too high; no compound was checked."}, "notes": ["One atom of Mo took the place of one of Ga or Dy or Ni in a supercell of 54 atoms that repeats every 9.8 Å, and the atoms were relaxed in the fixed cell. Each of five unlike sites was calculated.", "An element's sites are numbered in the order in which the structure lists them.", "The remaining notes are on the crystal's structure and ground state.", "Dy is calculated as trivalent, with its 4f electrons held in the core, so their moment and levels are left out. Its PAW file is pslibrary's, regenerated with an added f projector that was set by agreement with VASP."], "values": {"replaces": "Ga", "site": ["Ga", "3f", 0.5, 0, 0], "heat_of_solution_from_its_element_eV": 1.0, "chemical_potential_of_the_replaced_atom_for_that_heat_from_its_element_eV": -0.51, "heat_of_solution_at_saturation_eV": 1.08, "change_of_volume_Å3_per_solute_atom": 3.7, "solute_moment_μB": 0.6}, "structure": {"cell": {"a": 8.911, "c": 4.023}, "sites": [["Dy", "1a", 0, 0, 0], ["Dy", "2d", "1/3", "2/3", 0.5], ["Ni", "6l", 0.1827, 0.3654, 0], ["Ga", "3f", 0.5, 0, 0], ["Ga", "6k", 0.2925, 0, 0.5]], "relaxed_in": "r²SCAN", "starting_structure": "a calculated one from the Materials Project"}, "ground_state": {"method": "r²SCAN", "program": "our DFT code", "energy_above_hull_meV_per_atom": 7, "magnetic_order_without_4f_moments": "none"}, "notes_on_the_results": {"notes": ["Its heat of solution on Ga1 is 1.00 eV, counted from bcc Mo (space group Im-3m). That is for the growth of the host that favours the solute most, with a chemical potential, counted from the element at 0 K, of −0.51 eV for Ga, in equilibrium with solid Ni₂Ga₃ from the Materials Project, solid Dy₂Ni₃Ga₅ from Alexandria and solid DyNi₃Ga₂ from the Materials Project. The heat would be 1.24 eV on Ga2, 1.70 eV on Dy1, 1.88 eV on Ni and 2.31 eV on Dy2, in the growth that favours each. At saturation the heat on Ga1 is 1.08 eV, with chemical potentials, counted from the elements at 0 K, of −0.08 eV for Mo and −0.51 eV for Ga, in equilibrium with solid Ni₂Ga₃ from the Materials Project, solid Dy₂Ni₃Ga₅ from Alexandria, solid DyNi₃Ga₂ from the Materials Project and solid Mo₃Ga from the Materials Project. That heat depends on how stable solid Dy₂Ni₃Ga₅ really is, for which only a predicted structure was used. The higher the heat at saturation, the less dissolves.", "With the Mo on Ga1, relaxing moves the nearest atoms: 4 Ni by 0.07 Å outwards; 4 Ga by 0.05 Å inwards. The Mo stays on the site, and as nearest neighbours has 4 Ni at 2.53 Å and 4 Ga at 2.68 Å. By the cell's stress and the host's bulk modulus, each atom of Mo would swell the crystal by 3.7 Å³, or 24% of a mean atom's volume. The Mo has a moment of 0.57 μB. A real solute's may fluctuate or be screened, which this calculation can't show, and its size and heat depend on it. The cell has a net moment of 1.37 μB, along the solute's. The host's largest moments, up to 0.12 μB, are on 4 Ni at 2.5 Å from the solute's site.", "On Ga2 the Mo would change the volume by +4.2 Å³, has next to no moment, and has 4 Ni at 2.50 Å and 4 Ga at 2.57 to 2.72 Å. On Dy1 it would change the volume by −7.0 Å³, ends 0.52 Å off the site, has a moment of 1.37 μB, and has 6 Ni at 2.72 Å and 6 Ga at 2.96 Å. On Ni it would change the volume by +11.2 Å³, has next to no moment, and has 6 Ga at 2.53 to 2.59 Å, 2 Ni at 2.82 Å and 1 Dy at 2.84 Å. On Dy2 it would change the volume by −9.5 Å³, has a moment of 2.06 μB, and has 6 Ni at 3.04 Å and 12 Ga at 3.12 to 3.23 Å.", "No site between the atoms was calculated. Each cell was relaxed again after the Mo had been pushed 0.3 Å off its place, so that no symmetry could hold it. That lowered the cell's energy by 0.08 eV for the lone Mo on Dy1, and the results above are for that form. A lower form may still have been missed. Zero-point motion and the entropy of vibrations are left out. The 4f electrons of Dy are held in the core, so their moments are left out, and their number can't change."]}, "run_times": {"this_property": ["Choice of a supercell: 2 s on 16 vCPUs (AMD EPYC).", "Our DFT code, r²SCAN single point, 14 runs: from 55 s (54 atoms, 3×3×3 k-mesh, spin-polarised) to 9.8 min (54 atoms, 176 k-points, spin-polarised) on 16 vCPUs (Intel Xeon), summing to 55 min.", "Our DFT code, r²SCAN single point (54 atoms, 176 k-points, spin-polarised): 14 min on 32 vCPUs (Intel Xeon).", "Our DFT code, r²SCAN relaxation in a fixed cell, 19 runs (54 atoms, 3×3×3 k-mesh): from 31 s (5 steps) to 8.8 min (spin-polarised, 5 steps) on 16 vCPUs (Intel Xeon), summing to 47 min.", "Together these used 35 vCPU-hours.", "Its runs, timed or not, include those on the perfect crystal, but not any shared ones behind its elements' energies and its competing phases."]}}